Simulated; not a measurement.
{"step": "CO* → C* + O*", "covered_by": "acac*, 4 in the cell, or 2.3 a nm²", "abbreviations": {"acac": "acetylacetonate, C5H7O2"}, "face": "Mo(110)", "about": "Part of a network of reactions for the thermal atomic layer deposition of Mo on itself. The slab was cut from the crystal at rev-vdW-DF2's lattice (a = 3.149 Å), and is 6.7 Å thick, with its lowest 50% of atoms held. In rev-vdW-DF2's tests of this slab with Cl, CO and an adatom, a finer k-mesh than the energies' moved an energy of adsorption by up to 0.03 eV (1.5%), a wider cell (where the site was the same) by 0.02 eV (0.8%), and more held layers by 0.02 eV (0.9%), where the percentages are of those energies' mean size. ", "method": "Plane-wave PAW DFT in our DFT code. rev-vdW-DF2 made the structures and vibrations, from starts that learned potentials proposed, and r²SCAN+rVV10, optB88-vdW and RPBE are single points on those structures. optB88-vdW is close kin to rev-vdW-DF2, so their agreement shows little. RPBE has no dispersion, so it binds large fragments too weakly, to the slab and to each other. A star marks what is adsorbed. Energies are electronic, with no zero-point energy unless they say so. PET-MAD ran with D3 dispersion. The slab is Mo100, with its lowest 50 atoms held, in a cell of 1.75 nm² by 25 Å, with a dipole correction. Its k-mesh is 2×2 shifted for structures and 3×3 for energies, which are extrapolated from a Gaussian smearing of 0.2 eV. Each energy had a search for lower electronic states. rev-vdW-DF2's also tested for a magnet, and the other methods have spin only where it found one. In a bond or a structure the slab's atoms are marked (s) and the layer's (l), and z is from the slab's highest atom under the layer alone. Atoms count as bonded within 1.22 times the sum of their covalent radii plus 0.1 Å, and hollows of different stacking aren't told apart. Wavenumbers are with the slab held still, so by the reduced mass the stretch of a bond to one of its atoms is too low, by up to about half where that atom is much the lighter. The layer is held still too, so the stretch of a heavy atom's bond to one of its light atoms can be several times too low. The layer's copies are spectators, and whatever the equation names is added to them. Every structure has that same count, which stay whole on the slab but are arranged anew, and its energy is taken against the layer alone, as its own search arranged it, which needn't be the lowest way. What is added can squeeze the spectators into the rest of a small cell, which can cost more than on a wide face at this coverage. Only a metal atom that is added, bare or in a complex, may bond to spectators, and not if one of its ligands is their like. Any other bond to one counts as another species, and so as another step. Whether such a layer would form, or last at a process's temperature, isn't tested here. Each reactant and product is at its lowest found, in a cell of its own with the whole layer.", "the_layer_alone_in_rev-vdW-DF2": {"copies_by_their_bonds": {"C to 1 Mo (×2); C to 2 Mo; O to 2 Mo (×2)": 3, "C to 2 Mo (×3); O to 2 Mo; O to 3 Mo": 1}}, "search": "The learned potential PET-MAD began 18 scans and 40 guesses with the bonds half made, tried tops in 80 further arrangements of the spectators, and refined the lowest. DFT tried 3 of its lowest paths, and a lower one may exist. Moves between sites, of the spectators too, are taken to be faster than the step.", "known_errors": ["Against 15 barriers of small molecules on Ru, Rh, Ir and NiAl, derived from measurements (three are those of functionals that match molecular beams, one of them RPBE), the mean absolute error was 0.41 eV (46% of the mean size) in rev-vdW-DF2, 0.50 (55%) in r²SCAN+rVV10, 0.35 (39%) in optB88-vdW and 0.16 (18%) in RPBE. On average rev-vdW-DF2 put the 7 from the gas 0.56 eV (77%) too low, the 5 splittings on the surface 0.29 eV (31%) too low and the 3 recombinations 0.28 eV (22%) too high. In rev-vdW-DF2, 29 differences between them of over 0.2 eV (0.87 on average) were 58% off, and 86% had the right sign. So rev-vdW-DF2 missed our pass mark (0.2 eV and 25%, with differences under 50% off and 85% right in sign). RPBE met it. Trends between faces are barely tested. No measured case had a halogen, a precursor or a large ligand, or was on Mo or a silicide.", "That check is of clean faces. Among spectators only two values were checked, water's binding among O on Ru and CO's barrier to burning among O on Rh (with 0.44 of a layer, against the measured 0.5), and the mean absolute error was 0.18 eV (20% of the mean size) in rev-vdW-DF2, 0.33 (37%) in r²SCAN+rVV10, 0.18 (21%) in optB88-vdW and 0.27 (30%) in RPBE. These are too few for a pass.", "A lower arrangement may exist. A fragment that is no step's reactant has seldom had such a start.", "Of 161 random states and tops on covered faces, a search twice as long from another seed found one lower by over 0.1 eV for 29 (18%), by 1.12 eV at most, and only a higher one for 25. It found one for 1 of the 2 that had none.", "In 14 random cases with no spin in the narrower cells, VASP's r²SCAN+rVV10 gave the saddles' heights over their two ends within 0.008 eV of this program's on average (1.0% of their mean size), and 0.04 eV at worst."], "outcome": "The top is a saddle that was converged on DFT's forces, with a negative curvature along its mode. DFT relaxations from its two sides gave the structures before and after it. Those could stop at 0.05 eV/Å, so either may be a shelf and no true minimum.", "top_above_the_reactants_eV": {"covered": {"rev-vdW-DF2": 0.8, "r²SCAN+rVV10": 0.92, "optB88-vdW": 0.7, "RPBE": 1.06, "range": "0.36 eV, 41% of their mean size (0.22 eV without RPBE)"}, "clean": {"rev-vdW-DF2": 0.83, "r²SCAN+rVV10": 0.9, "optB88-vdW": 0.82, "RPBE": 1.03}}, "top_above_the_free_molecule_eV": {"covered": {"rev-vdW-DF2": -1.21, "r²SCAN+rVV10": -1.38, "optB88-vdW": -1.15, "RPBE": -0.33, "range": "1.05 eV, 103% of their mean size (0.23 eV without RPBE)", "signs": "agree"}, "clean": {"rev-vdW-DF2": -1.14, "r²SCAN+rVV10": -1.26, "optB88-vdW": -1.08, "RPBE": -0.42}}, "top_above_the_products_eV": {"covered": {"rev-vdW-DF2": 2.63, "r²SCAN+rVV10": 2.97, "optB88-vdW": 2.45, "RPBE": 2.45, "range": "0.52 eV, 20% of their mean size (0.52 eV without RPBE)"}, "clean": {"rev-vdW-DF2": 2.56, "r²SCAN+rVV10": 2.78, "optB88-vdW": 2.54, "RPBE": 2.42}}, "reaction_energy_eV": {"covered": {"rev-vdW-DF2": -1.83, "r²SCAN+rVV10": -2.05, "optB88-vdW": -1.74, "RPBE": -1.39, "range": "0.66 eV, 38% of their mean size (0.31 eV without RPBE)", "signs": "agree"}, "clean": {"rev-vdW-DF2": -1.73, "r²SCAN+rVV10": -1.88, "optB88-vdW": -1.71, "RPBE": -1.4}}, "rise_of_the_top_from_the_clean_face_eV": {"rev-vdW-DF2": -0.06, "r²SCAN+rVV10": -0.11, "optB88-vdW": -0.06, "RPBE": 0.09, "range": "0.20 eV, of values near zero (0.05 eV without RPBE)", "signs": "differ, but only by RPBE's"}, "rates": {"about": "By transition-state theory, at kT/h over the highest in free energy of the top and the two sides, with no tunnelling, diffusion or count of equivalent paths. Where two fragments meet, a constant is per site, and is to be multiplied by both coverages. The adsorbate's atoms vibrate harmonically on a rigid slab, with imaginary modes and those under 50 cm⁻¹ raised to that, which understates the entropy of what is loosely bound. They leave out the layer's own vibrations and the entropy of its arrangements.", "°C": [200, 300, 400], "forward": {"rev-vdW-DF2_zero_point_change_to_the_top_eV": -0.04, "rev-vdW-DF2_prefactor_over_the_top_at_300_°C_per_s": "5.9e+11", "log10_rate_constant_per_s": {"rev-vdW-DF2": [3.7, 5.1, 6.1], "r²SCAN+rVV10": [2.4, 4.1, 5.2], "optB88-vdW": [4.7, 5.9, 6.8], "RPBE": [0.9, 2.8, 4.2], "range": [3.8, 3.1, 2.6], "range_without_RPBE": [2.3, 1.8, 1.6]}}, "backward": {"rev-vdW-DF2_zero_point_change_to_the_top_eV": -0.03, "rev-vdW-DF2_prefactor_over_the_top_at_300_°C_per_s": "9.4e+12", "log10_rate_constant_per_s": {"rev-vdW-DF2": [-14.8, -9.9, -6.5], "r²SCAN+rVV10": [-18.3, -12.8, -9.0], "optB88-vdW": [-12.8, -8.2, -5.1], "RPBE": [-12.8, -8.3, -5.1], "range": [5.5, 4.6, 3.9], "range_without_RPBE": [5.5, 4.6, 3.9]}}, "from_the_gas": {"about": "Of an ideal gas that is trapped at every collision, and then either leaves or takes this step, on 15 sites a nm². It assumes a free way to where the path begins, which may be a ready hole in the layer, so the real chance may be orders of magnitude lower.", "collisions_per_site_and_s_at_10_Pa": [15000.0, 14000.0, 13000.0], "log10_chance_per_collision_if_the_way_in_is_free": {"rev-vdW-DF2": [0.0, 0.0, 0.0], "r²SCAN+rVV10": [0.0, 0.0, 0.0], "optB88-vdW": [0.0, 0.0, 0.0], "RPBE": [-0.6, -1.1, -1.4], "range": [0.6, 1.1, 1.4], "range_without_RPBE": [0.0, 0.0, 0.0]}}}, "in_rev-vdW-DF2": {"apart": {"CO*": "C to 2 Mo", "C*": "C to 5 Mo", "O*": "O to 3 Mo"}, "along_the_path": {"before": {"eV_against_the_top_on_the_structures_mesh": -0.6, "parting_C1–O2_Å": 1.34, "bonded": "C to 4 Mo; O to 2 Mo"}, "top": {"eV_against_the_top_on_the_structures_mesh": 0.0, "parting_C1–O2_Å": 1.75, "bonded": "C to 5 Mo; O to 2 Mo"}, "after": {"eV_against_the_top_on_the_structures_mesh": -2.16, "parting_C1–O2_Å": 2.78, "bonded": "C to 5 Mo; O to 3 Mo"}}, "at_the_top": {"bonds_to_the_slab_Å": {"C1–Mo(s)": [1.98, 1.99, 2.16, 2.21, 2.52], "O2–Mo(s)": [2.04, 2.15]}, "own_bonds_Å": {"C1–O2": 1.75}, "bader_charge_e": -1.82, "bader_charges_e": {"C1": -0.93, "O2": -0.89}, "work_function_eV": {"the_layer_alone": 3.74, "with_it": 3.63}, "wavenumbers_cm-1": "498i 230 313 465 494 798", "to_the_nearest_spectators_Å": ["O2–H(l) 2.57", "O2–O(l) 3.07", "C1–C(l) 3.16"], "structure_Å": "C1 0.00 0.00 0.31; O2 1.31 0.05 1.46; Mo(s) 0.02 -0.02 -2.21; Mo(s) 1.83 -1.18 -0.08; Mo(s) 1.12 1.62 0.01; Mo(s) -1.12 -1.62 0.07; Mo(s) -1.72 1.22 -0.13; H(l) 2.42 -1.81 2.84; O(l) 1.15 3.12 1.50; C(l) -1.59 -2.02 2.15"}}, "notes": ["Some of the clean face's values are from a cell of another width."], "doubts": ["The barrier to getting through the layer from the gas has no estimate here, and may be what limits this step."], "run_times": ["a search for a fragment's layers with the learned potential PET-MAD (212 atoms): 4,289 s on 16 vCPUs (AMD EPYC).", "anneals by molecular dynamics, and relaxations with a learned potential, and not DFT (156 atoms): 136 s on one shared H100.", "relaxations with a learned potential, and not DFT (156 atoms): 3 s on one shared H100.", "rev-vdW-DF2 relaxation of a slab in our DFT code, 5 runs (156 atoms): 498 to 811 s each on 16 vCPUs (AMD EPYC, Intel Xeon).", "a run of our DFT code that needed more memory, 3 runs (156 to 158 atoms): 304 to 345 s each on 16 vCPUs (AMD EPYC).", "rev-vdW-DF2 single point on a slab in our DFT code, with a search for lower electronic states, 3 runs (156 to 158 atoms): 426 to 485 s each on 32 vCPUs (AMD EPYC, Intel Xeon).", "a search for a fragment's poses with the learned potential PET-MAD (102 atoms): 174 s on 16 vCPUs (Intel Xeon).", "a search for a step's saddles with the learned potential PET-MAD, 2 runs (102 to 158 atoms): 577 to 3,335 s each on 16 vCPUs (Intel Xeon).", "a search for a fragment's poses among spectators with the learned potential PET-MAD (158 atoms): 838 s on 16 vCPUs (Intel Xeon).", "rev-vdW-DF2 search for a saddle and its ends in our DFT code, with the learned potential PET-MAD choosing the steps (158 atoms): 3,173 s on 16 vCPUs (AMD EPYC).", "r²SCAN+rVV10 single point on a slab in our DFT code, with a search for lower electronic states, 2 runs (156 to 158 atoms): 349 to 420 s each on 16 vCPUs (AMD EPYC).", "optB88-vdW single point on a slab in our DFT code, with a search for lower electronic states, 2 runs (156 to 158 atoms): 179 to 212 s each on 16 vCPUs (AMD EPYC, Intel Xeon).", "RPBE single point on a slab in our DFT code, with a search for lower electronic states, 2 runs (156 to 158 atoms): 149 to 302 s each on 16 vCPUs (AMD EPYC, Intel Xeon).", "rev-vdW-DF2 single point on a slab in our DFT code, with a search for lower electronic states (156 atoms): 78 s on 16 vCPUs (AMD EPYC).", "rev-vdW-DF2 force constants of an adsorbate by finite differences in our DFT code (158 atoms): 519 s on 16 vCPUs (AMD EPYC)."]}